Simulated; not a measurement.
{"formula": "PbZrO3", "space_group": "Pba2", "property": "relaxed structure and formation energy", "method": {"name": "r²SCAN", "program": "dft", "known_error": "On oxides and halides in our tests, it missed measured formation enthalpies by 0.07 eV per atom and volumes by 1% on average. Its competing phases and elements may have used any of our builds. Put on one zero, their energies agreed within 0.13 meV per atom in nine of ten, but about one magnetic run in fifty ended in another state."}, "notes": ["DFT took every step of the relaxation. No distortion of lower symmetry was looked for, except any that an order of spins or orbitals brings, so the crystal may be unstable against one.", "The values with spin–orbit coupling rest on a further run, with no atom moved. All the others leave it out. In our tests on four compounds of Pb, formation energies lay 0.12 eV per atom below measured enthalpies on average without the coupling, and 0.03 below with it.", "The hull is built from a list of measured and predicted phases of these elements, in the same method. Most of those were relaxed by a learned potential and then loosely by DFT, which in a few left the potential's cell as it was.", "In our tests the cohesive energies of 22 transition metals missed by 0.4 eV per atom on average, and a compound carries its elements' errors in proportion.", "Without spin–orbit coupling, which lowers free atoms of Tl, Pb, Bi and Po, the cohesive energy is too high.", "A label such as O1 counts that element's sites, in the structure's order.", "The formation energy is relative to fcc Pb, ω-Zr (lower in r²SCAN than its usual form) and O₂ molecules.", "The gap in r²SCAN is typically 20 to 30% too narrow, by our tests.", "With spin–orbit coupling a gap in r²SCAN is usually too narrow, so it needn't be nearer the real one than the gap without."], "values": {"formation_energy_eV_per_atom": -2.707, "energy_above_hull_meV_per_atom": 37, "cohesive_energy_eV_per_atom": 6.11, "band_gap_eV": 3.51, "gap_is_direct": true, "least_direct_gap_eV": 3.51, "density_g_per_cm3": 7.83, "volume_Å3_per_atom": 14.69, "magnetic_order": "none", "formation_energy_with_spin_orbit_eV_per_atom": -2.647, "band_gap_with_spin_orbit_eV": 3.22, "least_direct_gap_with_spin_orbit_eV": 3.22, "dimensions_of_bonding": 3, "is_polar": true, "nearest_neighbours_Å": {"Zr–O": 2.03, "Pb–O": 2.33}, "neighbours": {"Pb": "7 O at 2.33 to 3.05 Å [2 more O at 3.19 to 3.22 Å]", "Zr": "6 O at 2.03 to 2.23 Å [ZrO₆ octahedron, uneven bonds, angles 78 to 102°]", "O1": "2 Zr at 2.13 Å (166° apart) and 2 Pb at 2.54 Å", "O2": "2 Zr at 2.03 Å (172° apart) and 2 Pb at 2.99 Å", "O3": "2 Zr at 2.06 and 2.23 Å and 2 Pb at 2.33 and 2.91 Å", "O4": "2 Zr at 2.04 and 2.19 Å (163° apart) and 2 Pb at 2.44 and 2.80 Å"}, "shortest_distances_of_other_pairs_Å": {"Pb–Zr": 3.29, "Pb–Pb": 3.9}, "lowest_mixture_of_other_formulas": [{"formula": "ZrO2", "space_group": "P2_1/c", "share_of_atoms": 0.6, "formation_energy_eV_per_atom": -3.742, "structure_is_from": "the Materials Project"}, {"formula": "PbO", "space_group": "P4/nmm", "share_of_atoms": 0.4, "formation_energy_eV_per_atom": -1.248, "structure_is_from": "the Materials Project"}], "energy_above_that_mixture_meV_per_atom": 37}, "measured": ["Measured on PbZrO3 (Pbam): density 8.3 g/cm³.", "Measured on ZrPbO3 (Pbam): volume 14.27 Å³/atom (100 K, diffraction)."], "structure": {"cell": {"a": 5.948, "b": 11.8, "c": 4.185}, "sites": [["Pb", "4c", 0.1912, 0.1344, 0], ["Zr", "4c", 0.2386, 0.3781, 0.4515], ["O", "2a", 0, 0, 0.3893], ["O", "2b", 0, 0.5, 0.4171], ["O", "4c", 0.0307, 0.2394, 0.4129], ["O", "4c", 0.2162, 0.8655, 0.9325]], "relaxed_in": "r²SCAN", "before_relaxation": {"source": "a calculated one from the Materials Project", "space_group": "Pba2", "cell": {"a": 6.042, "b": 11.956, "c": 8.386}, "sites": [["Pb", "4c", 0.1907, 0.1369, 0], ["Pb", "4c", 0.1923, 0.1422, 0.4993], ["Zr", "4c", 0.2414, 0.3802, 0.2344], ["Zr", "4c", 0.2409, 0.3805, 0.7364], ["O", "2a", 0, 0, 0.1957], ["O", "2a", 0, 0, 0.7388], ["O", "2b", 0, 0.5, 0.215], ["O", "2b", 0, 0.5, 0.7393], ["O", "4c", 0.0334, 0.2406, 0.7133], ["O", "4c", 0.0465, 0.2355, 0.237], ["O", "4c", 0.2102, 0.8759, 0.4801], ["O", "4c", 0.2164, 0.8505, 0.9811]]}}, "notes_on_the_results": {"notes": ["The crystal's relaxation began in space group Pba2 with 40 atoms in the primitive cell, and ended within 0.03 Å of a smaller cell in that group.", "Through its 7 O, Pb shares faces with 2 Zr, edges with 2 Pb and 4 Zr, and corners with 6 Pb. Through its 6 O, Zr shares faces with 2 Pb, edges with 4 Pb, and corners with 6 Zr (Zr–O–Zr 163 to 172°).", "Another structure of this formula, a measured one (COD 2003071) in space group Pbam, lies 3 meV per atom below the crystal, which counts as a tie, and its volume is about 2% smaller.", "No moments survive from a start with parallel spins.", "The band gap is direct, at the zone-boundary point k = (0.5, 0, 0). Here k is in the reciprocal axes of the conventional cell."]}, "run_times": {"relaxation_and_ground_state": ["The learned potential PET-MAD, first guess at the structure, which DFT may not use (40 atoms): 25 s on 4 vCPUs (AMD EPYC).", "r²SCAN single point, 4 runs (40 atoms): from 17 s to 25 s (both of those: 80 k-points) on 16 vCPUs (AMD EPYC), summing to 84 s.", "r²SCAN single point, 3 runs (20 atoms): from 14 s (24 k-points) to 39 s (140 k-points) on 4 vCPUs (AMD EPYC), summing to 84 s.", "r²SCAN relaxation, 3 runs (40 atoms): from 20 s (16 k-points, 5 steps) to 35 s (16 k-points, 6 steps) on 16 vCPUs (AMD EPYC), summing to 79 s.", "r²SCAN relaxation (20 atoms, 32 k-points, 2 steps): 29 s on 4 vCPUs (AMD EPYC).", "r²SCAN single point with band energies (20 atoms, 32 k-points, bands at 73 k-points): 17 s on 16 vCPUs (AMD EPYC).", "r²SCAN single point with band energies (20 atoms, 32 k-points, bands at 18 k-points): 24 s on 4 vCPUs (AMD EPYC).", "r²SCAN+SOC single point with band energies, 2 runs (20 atoms, 24 k-points): 21 s (bands at 11 k-points) and 40 s (with a search for the band edges over many further k-points) on 16 vCPUs (AMD EPYC).", "Together these used 75 vCPU-minutes."]}}